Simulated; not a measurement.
{"formula": "RbNa2TlI4", "space_group": "P2/m", "property": "refractive index and optical absorption", "method": {"name": "r²SCAN with spin–orbit coupling, by independent particles, with the shift that would give HSE06's gap without the coupling, and without excitons, local fields or phonons", "program": "dft", "known_error": "In our tests it missed 15 measured gaps of compounds of Tl, Pb or Bi by 0.4 eV on average, mostly too low, and eight refractive indices were 4% too high."}, "notes": ["Each transition is smeared by 0.1 eV, which limits how well an onset is placed.", "In our tests on five halides of Tl or Pb, HSE06's gap with the coupling was 0.4 to 1.0 eV narrower than the measured one.", "The remaining notes are on the crystal's structure and ground state.", "Without spin–orbit coupling, the gap in r²SCAN+rVV10 of a halide of Tl or Pb is typically about 10% too narrow.", "With spin–orbit coupling a gap in r²SCAN+rVV10 is usually too narrow, so it needn't be nearer the real one than the gap without."], "structure": {"cell": {"a": 8.163, "b": 4.718, "c": 8.474, "beta": 108.74}, "sites": [["Rb", "1a", 0, 0, 0], ["Na", "1f", 0, 0.5, 0.5], ["Na", "1g", 0.5, 0, 0.5], ["Tl", "1e", 0.5, 0.5, 0], ["I", "2m", 0.2454, 0, 0.7207], ["I", "2n", 0.266, 0.5, 0.2829]], "relaxed_in": "r²SCAN+rVV10", "starting_structure": "a calculated one from the Alexandria database"}, "values": {"refractive_index_at_long_wavelengths": 1.97, "electronic_permittivity": 3.89, "refractive_index_at_589_nm": 2.06, "refractive_index_at_589_nm_by_polarisation": {"at 4° from a": 2.04, "along b": 2.04, "nearly perpendicular to the ab plane": 2.11}, "birefringence_at_long_wavelengths": 0.054, "birefringence_at_589_nm": 0.069, "abbe_number": 14, "onset_of_direct_absorption_at_1_per_μm_eV": 3.63, "onset_above_band_gap_eV": 0.15, "onset_of_direct_absorption_at_10_per_μm_eV": 3.87, "direct_absorption_at_589_nm_per_μm": 0, "efficiency_of_an_ideal_solar_cell_0.5_μm_thick_by_direct_absorption_percent": 0.7}, "ground_state": {"method": "r²SCAN+rVV10", "program": "dft", "energy_above_hull_meV_per_atom": 19, "magnetic_order": "none"}, "notes_on_the_results": {"notes": ["Every transition is moved up by 0.29 eV, which without the coupling would make the least direct gap 4.05 eV, as in HSE06. The coupling narrows r²SCAN's least direct gap by 0.42 eV, to 3.34 eV, which the shift makes 3.63 eV. It narrows r²SCAN's band gap by 0.41 eV, and the same change turns the 3.89 eV in HSE06 into 3.48 eV.", "The polarisations' onsets lie close together: their spread, from where one reaches 1 per μm to where all do, is 0.04 eV.", "Up to 11 eV, the mean ε₂, smoothed by 0.1 eV, has peaks of 3.4 at 4.1 eV, 4.1 at 4.9 eV, 5.0 at 7.0 eV and 4.8 at 8.4 eV.", "Without the coupling, by the same functional and shift, absorption would reach 1 per μm at 4.08 eV, which is 0.19 eV above its band gap of 3.89 eV; the spread between polarisations would be 0.22 eV; the index at 589 nm would be 2.03; the Abbe number would be 17.1; a film's efficiency would be 0.0%."]}, "run_times": {"this_property": ["r²SCAN single point, 2 runs (8 atoms): 11 s (32 k-points) and 12 s (120 k-points) on 4 vCPUs (Intel Xeon).", "r²SCAN single point with band energies (8 atoms, 32 k-points, bands at 90 k-points): 10 s on 16 vCPUs (Intel Xeon).", "r²SCAN single point with band energies (8 atoms, 32 k-points, bands at 64 k-points): 18 s on 4 vCPUs (Intel Xeon).", "HSE06 single point with band energies (8 atoms, 16 k-points, bands at 2 k-points): 10 s on 16 vCPUs (Intel Xeon).", "r²SCAN+SOC single point with band energies (8 atoms, 32 k-points, with a search for the band edges over many further k-points): 13 s on 16 vCPUs (Intel Xeon).", "r²SCAN+SOC single point with independent-particle optics (8 atoms, 48 k-points, 1,296-point k-mesh for the optics, 214 bands): 9.7 min on 16 vCPUs (Intel Xeon).", "r²SCAN single point with independent-particle optics (8 atoms, 48 k-points, 1,296-point k-mesh for the optics, 107 bands): 43 s on 16 vCPUs (Intel Xeon).", "r²SCAN single point with independent-particle optics (8 atoms, 54 k-points, 107 bands, k·p interpolation between the k-points): 54 s on 4 vCPUs (Intel Xeon).", "Together these used 3.0 vCPU-hours."]}}